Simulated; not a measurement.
{"formula": "Ba2Mg15Al2", "space_group": "R-3m", "property": "orbital make-up of the electronic states", "method": {"name": "r²SCAN, with Löwdin's projections of the states", "program": "our DFT code", "known_error": "In our tests on 61 crystals, our DFT code and VASP agreed within 0.05 eV on a centre and 1 point on a share nine times in ten, but another choice of orbitals often changes a share by 10 to 60% of itself, and typically moves a centre by 0.1 eV, or by 0.3 for an early metal's d and 0.7 for a metal's p."}, "notes": ["Our DFT code projects the states on free atoms' orbitals, made orthogonal by Löwdin's method, and our own script averages over energy, so counts and shares are approximate.", "A shell's centre is the mean energy of the middle 80% of its filled states, over all its element's atoms, and its marks are the means around their 10% and 90% points. Its count includes its share of the bonds, so a formally empty shell has one too.", "Energies are from the Fermi level, and states are counted down to −17 eV. A shell may have gaps between its marks, so its centre is a mean and needn't be a level. Weight in a distant band can pull a mark far out, and the centre too.", "Densities of states are of both spins, and are converged to about 5%, except beside narrow peaks and in dips. Those at the Fermi level are averaged over about 0.1 eV, so beside a steep edge they take in its tail.", "The empty d shell of Ba is projected on for the shares, and not for the counts.", "The d shell of Ba is wide enough to take in part of the neighbours' states, so its weight at the Fermi level can be too high.", "These states are calculated without spin–orbit coupling, which would split Ba 5p."], "caution": "Some of these results are doubtful; see the notes after them.", "structure": {"cell": {"a": 10.475, "c": 15.34}, "sites": [["Ba", "6c", 0, 0, 0.3322], ["Mg", "9d", 0.5, 0, 0.5], ["Mg", "18f", 0.2886, 0, 0], ["Mg", "18h", 0.1685, 0.8315, 0.4889], ["Al", "6c", 0, 0, 0.0906]], "relaxed_in": "r²SCAN", "starting_structure": "a calculated one from the Alexandria database"}, "values": {"filled_shells": {"Ba 5p": {"electrons_per_atom": 6.0, "centre_eV": -13.74, "lower_mark_eV": -13.8, "upper_mark_eV": -13.7}, "Al 3p": {"electrons_per_atom": 3.3, "centre_eV": -2.3, "lower_mark_eV": -5.2, "upper_mark_eV": -0.5}}, "states_at_the_fermi_level_per_eV_per_atom": 0.32, "mean_states_per_eV_per_atom_in_ranges_from_the_fermi_level": {"−1.5 to 0 eV": 0.48, "−0.3 to 0 eV": 0.43, "0 to 0.3 eV": 0.3, "0 to 1.5 eV": 0.42}, "shares_at_the_fermi_level_percent": {"Ba 5d": 26, "Al 3p": 10, "the rest": 64}, "states_at_the_fermi_level_per_eV_per_atom_of_its_element": {"Ba 5d": 0.78, "Al 3p": 0.29}}, "ground_state": {"method": "r²SCAN", "program": "our DFT code", "energy_above_hull_meV_per_atom": 27, "magnetic_order": "none"}, "notes_on_the_results": {"notes": ["Within 1.5 eV of the Fermi level the density of states, per eV and atom and averaged over about 0.1 eV, is highest (0.62) at +1.40 eV. Within 1.5 eV of the Fermi level it is lowest (0.28) at +0.30 eV.", "The rest of the states lies in shells that aren't named, such as most elements' outer s, or in no orbital, as between the atoms. At the Fermi level it is so large that the named shells are a poor description. Most metals' empty p shells aren't projected on, so their neighbours' counts and shares take in part of that weight."]}, "run_times": {"this_property": ["Our DFT code, r²SCAN single point with density of states, 2 runs (19 atoms, 5×5×5 k-mesh, 9×9×9 k-mesh for the density of states): 28 to 31 s each on 16 vCPUs (AMD EPYC).", "Of these, the runs added for the analysis of the shells (methods run: r²SCAN) used 7.5 vCPU-minutes.", "Of these, the runs added for the analysis of the Fermi level (methods run: r²SCAN) used 8.3 vCPU-minutes.", "A calculation may also rest on runs that weren't added for it."]}}